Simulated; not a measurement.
{"formula": "Rb2LaUSe4", "space_group": "P2/m", "property": "magnetic ground state among collinear orders", "method": {"name": "r²SCAN+rVV10", "program": "dft", "known_error": "On compounds of Ce, Yb and the actinides in our tests, it told rightly whether a magnet has a net moment or is an antiferromagnet in 29 of 41, and gave moments to 30 of 43 that have no magnetic order. Its competing phases and elements may have used any of our builds. Put on one zero, their energies agreed within 0.13 meV per atom in nine of ten, but about one magnetic run in fifty ended in another state."}, "notes": ["The moments are spins alone, and a site's is that within a sphere whose radius is about 0.4 of its atom's shortest bond.", "The values with spin–orbit coupling rest on a further run, with no atom moved and the spins started along c. All the others leave it out. A small change in an actinide's spin doesn't show that the coupling matters little.", "A partly filled 5f shell has several states in r²SCAN, and a calculation can end in one that is up to 0.1 eV per atom above the lowest, with another gap and another ranking of the magnetic orders.", "The moments on uranium are the spins alone, without the orbital moment, which opposes the spin and is usually as large or larger. The real moments on uranium, and their order, may be quite different, or they may vanish.", "r²SCAN puts the filled 5f levels of uranium too high and the empty ones too low, so the real gap may be much wider than r²SCAN's.", "The ground state's two gaps alone don't show whether spin–orbit coupling has inverted the bands.", "With spin–orbit coupling a gap in r²SCAN+rVV10 is usually too narrow, unless the bands are inverted, so it needn't be nearer the real one than the gap without."], "caution": "Some of these results are doubtful; see the notes after them.", "structure": {"cell": {"a": 7.608, "b": 4.389, "c": 8.283, "beta": 107.78}, "sites": [["Rb", "1a", 0, 0, 0], ["Rb", "1e", 0.5, 0.5, 0], ["La", "1f", 0, 0.5, 0.5], ["U", "1g", 0.5, 0, 0.5], ["Se", "2m", 0.2398, 0, 0.7042], ["Se", "2n", 0.2699, 0.5, 0.2972]], "relaxed_in": "r²SCAN+rVV10", "starting_structure": "a calculated one from the Alexandria database"}, "values": {"magnetic_order": "antiferromagnetic", "kind_of_order_is_decided_in_this_method": true, "net_moment_μB_per_formula_unit": 0.0, "site_moments_μB": {"U": [2.69, -2.69]}, "with_spin_orbit": {"sizes_of_spin_moments_μB": {"U": 2.56}}, "without_it_on_the_same_k_points": {"sizes_of_spin_moments_μB": {"U": 2.69}}, "list_of_orders": [{"order": "the ground state's order (spins opposed in none of the U–U pairs at 4.38 Å, none at 7.59 Å and all at 8.31 Å)", "energy_meV_per_magnetic_atom": -28}, {"order": "spins opposed in none of the U–U pairs at 4.38 Å, all at 7.59 Å and all at 8.31 Å", "energy_meV_per_magnetic_atom": -27}, {"order": "spins opposed in none of the U–U pairs at 4.38 Å, all at 7.59 Å and none at 8.31 Å", "energy_meV_per_magnetic_atom": -27}, {"order": "spins opposed in all of the U–U pairs at 4.38 Å, all at 7.59 Å and none at 8.31 Å", "energy_meV_per_magnetic_atom": -14.1}, {"order": "parallel spins", "energy_meV_per_magnetic_atom": 0}]}, "ground_state": {"method": "r²SCAN+rVV10", "program": "dft", "energy_above_hull_meV_per_atom": 1}, "notes_on_the_results": {"notes": ["By their coarse meshes of k-points, the list's energies can be several meV off.", "Spins are parallel out to 7.61 Å, and opposed in all of the U–U pairs at 8.28 Å and in none at 8.78 Å. The spins form alternating (001) layers, 7.9 Å apart.", "This is the lowest state found from nine collinear starts. The list's distances and energies, per U, are from rougher runs with fewer k-points, on the structure relaxed from parallel spins. With the two compared states relaxed and with the full k-points, this state lies 1.0 meV per U below parallel spins. The list leaves out further states, from −14.1 up. In the list, the state at 0 is a metal.", "The list's differences are far larger than the final runs', so its states probably have other fillings of the orbitals, and those differences aren't couplings of the spins."]}}